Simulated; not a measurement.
{"formula": "HfTeS", "space_group": "C2/m", "property": "Bader charges", "method": {"name": "r²SCAN+rVV10, with Bader's analysis of the density", "program": "our DFT code", "known_error": "In our tests on over 100 crystals, our DFT code's and VASP's mean charges of an element differed by 0.01 e in the median, and by about 0.3 e at most, in perchlorates, where our DFT code's match a calculation with all the electrons."}, "notes": ["Sites are numbered by element in the order of the structure's list, and are given only where an element's atoms differ by 0.05 e or more.", "A Bader charge is not an oxidation state: in a salt it's usually smaller, and in an alloy it also counts how the atoms share the space.", "Our own script averages the atoms' charges, and gives any maximum of the density on a bond between two like atoms of a non-metal or metalloid to those atoms.", "Electrons between the atoms, as in an electride, count as an atom's unless the density has a maximum there.", "The values leave out spin–orbit coupling."], "caution": "The crystal's structure or ground state is in some doubt; see the notes after the results.", "structure": {"cell": {"a": 13.658, "b": 3.761, "c": 6.542, "beta": 91.89}, "sites": [["Hf", "2a", 0, 0, 0], ["Hf", "2d", 0, 0.5, 0.5], ["Te", "4i", 0.1376, 0, 0.3436], ["S", "4i", 0.4023, 0, 0.1625]], "relaxed_in": "r²SCAN+rVV10", "starting_structure": "a calculated one from the Alexandria database"}, "values": {"mean_charges_e": {"Hf": 2.02, "Te": -0.84, "S": -1.18}, "charges_of_unlike_sites_e": {"Hf1": 2.11, "Hf2": 1.93}, "mean_basin_volumes_Å3": {"Hf": 13.4, "Te": 40.2, "S": 29.8}}, "ground_state": {"method": "r²SCAN+rVV10", "program": "our DFT code", "energy_above_hull_meV_per_atom": 36, "magnetic_order": "none"}, "notes_on_the_results": {"notes": ["The remaining notes are on the crystal's structure and ground state.", "Another structure of this formula, one from the Materials Project in space group P3m1, lies 16 meV per atom below the crystal."]}, "run_times": {"this_property": ["Our DFT code, r²SCAN+rVV10 single point with Bader charges (6 atoms, 600 k-points): 18 s on 16 vCPUs (Intel Xeon)."]}}